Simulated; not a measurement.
{"formula": "La6Sb5Te", "space_group": "C2/m", "property": "electric field gradients and quadrupole couplings", "method": {"name": "r²SCAN+rVV10", "program": "dft", "known_error": "In our tests on 74 crystals, 83 quadrupole couplings of various elements lay typically 10% from the measured ones, and within 25% four times in five, though small ones can be far off."}, "notes": ["The gradients are for atoms at rest. Vzz is the tensor's principal value of largest size. A coupling is the size of eQVzz/h, for the isotope's tabulated quadrupole moment Q (Stone, IAEA, INDC(NDS)-0833, 2021). A site's number counts its element's sites in the structure's order.", "Spin–orbit coupling is left out, which can move the gradients at and beside Sb and Te. In our tests it moved some heavy elements' by next to nothing, and Bi's in Bi₂Se₃ by over half."], "caution": "Some of these results are doubtful; see the notes after them.", "structure": {"cell": {"a": 7.986, "b": 13.818, "c": 7.986, "beta": 109.42}, "sites": [["La", "4i", 0.2462, 0, 0.7524], ["La", "8j", 0.2467, 0.1689, 0.2471], ["Sb", "2a", 0, 0, 0], ["Sb", "4g", 0, 0.3349, 0], ["Sb", "4h", 0, 0.167, 0.5], ["Te", "2d", 0, 0.5, 0.5]], "relaxed_in": "r²SCAN+rVV10", "starting_structure": "a calculated one from the Alexandria database"}, "values": {"sites": {"La1": {"Vzz_1e21_V_per_m2": 2.97, "asymmetry": 0.06, "isotope": "139La", "quadrupole_coupling_size_MHz": 14.8, "highest_NQR_line_MHz": 3.17}, "La2": {"Vzz_1e21_V_per_m2": 3.05, "asymmetry": 0.04, "isotope": "139La", "quadrupole_coupling_size_MHz": 15.2, "highest_NQR_line_MHz": 3.26}, "Sb1": {"Vzz_1e21_V_per_m2": -2.44, "asymmetry": 0.67, "Vzz_axis": "towards a neighbouring La", "isotope": "121Sb", "quadrupole_coupling_size_MHz": 32.1, "highest_NQR_line_MHz": 8.97}, "Sb2": {"Vzz_1e21_V_per_m2": 1.39, "asymmetry": 0.16, "Vzz_axis": "at 80° to its shortest bond (to La)", "isotope": "121Sb", "quadrupole_coupling_size_MHz": 18.3, "highest_NQR_line_MHz": 5.45}, "Sb3": {"Vzz_1e21_V_per_m2": -0.82, "asymmetry": 0.07, "Vzz_axis": "at 53° to its shortest bond (to La)", "isotope": "121Sb", "quadrupole_coupling_size_MHz": 10.8, "highest_NQR_line_MHz": 3.24}, "Te": {"Vzz_1e21_V_per_m2": null}}}, "ground_state": {"method": "r²SCAN+rVV10", "program": "dft", "energy_above_hull_meV_per_atom": 0, "magnetic_order": "none"}, "notes_on_the_results": {"notes": ["In 10²¹ V/m², Vzz comes out as +0.22 (asymmetry 0.53) at Te. That isn't given as a value, since it changes much with the k-points.", "At Sb2, a coarser mesh of k-points changes the gradient by 5%.", "At Sb3, a coarser mesh of k-points changes the gradient by 10%.", "By Löwdin's projections, Sb1's p orbital along the axis of Vzz holds 1.31 electrons, and the two across it 1.30 each on average; Sb2's p orbital along the axis of Vzz holds 1.30 electrons, and the two across it 1.31 each on average; Sb3's p orbital along the axis of Vzz holds 1.31 electrons, and the two across it 1.31 each on average. These counts move charge from anions to cations, so they compare only between sites with like neighbours, and to about 0.03 electron. In our tests an imbalance of under 0.2 electron followed the gradient poorly.", "At La1 and La2, a coarser mesh of k-points may change the gradient by up to a quarter, or by 0.04 × 10²¹ V/m² where it is small."]}, "run_times": {"this_property": ["r²SCAN+rVV10 single point with electric field gradients, 2 runs (12 atoms): 24 s (240 k-points) and 43 s (8×8×8 k-mesh) on 16 vCPUs (AMD EPYC).", "r²SCAN+rVV10 single point (12 atoms, 240 k-points): 32 s on 16 vCPUs (AMD EPYC).", "Together these used 26 vCPU-minutes."]}}